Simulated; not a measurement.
{"formula": "ZnNiPt2O6", "space_group": "Cmmm", "property": "band gap", "method": {"name": "HSE06, without phonons or spin–orbit coupling, but for the values that name the coupling", "program": "dft", "known_error": "In our tests on eight compounds of Cr, Fe, Co or Ni without moments, HSE06's gap was always wider than the measured one, by 0.5 to 2.3 eV, about as much as it lay above plain r²SCAN's."}, "notes": ["If this gap lies between the filled and the empty d levels of Ni, HSE06 may overstate it, since in pyrite it sets such levels over 1 eV farther apart than GW does (Zhang and Jiang, 2021, Front. Chem. 9, 747972).", "HSE06's band edges were sought on its k-mesh, at points where the ground state's bands lie at or near their edges, and where its own levels pointed to a narrower gap. So a place that symmetry doesn't fix is usually taken from those bands, and is only rough.", "Coordinates of k are in the reciprocal axes of the conventional cell."], "values": {"band_gap_eV": 2.55, "gap_type": "indirect", "valence_top_at": "Γ", "conduction_bottom_at": "near k = (0, 1, 0.3)", "least_direct_gap_eV": 2.78, "least_direct_gap_at": "zone-boundary point k = (0, 1, 0.5)", "band_gap_with_spin_orbit_eV": 2.56}, "structure": {"cell": {"a": 6.932, "b": 9.758, "c": 3.136}, "sites": [["Zn", "2a", 0, 0, 0], ["Ni", "2b", 0.5, 0, 0], ["Pt", "4f", 0.25, 0.25, 0.5], ["O", "4j", 0, 0.1448, 0.5], ["O", "8p", 0.1971, 0.3739, 0]], "relaxed_in": "r²SCAN+U (U = 2.4 eV on Ni)", "starting_structure": "a calculated one, made by putting other elements into a structure from the Materials Project or the Crystallography Open Database and relaxing it with the learned potential PET-OMat"}, "ground_state": {"method": "r²SCAN+U", "program": "dft", "energy_above_hull_meV_per_atom": 51, "band_gap_eV": 1.19, "band_gap_with_spin_orbit_eV": 1.23, "magnetic_order": "none"}, "notes_on_the_results": {"notes": ["The gap with spin–orbit coupling is HSE06's, plus the 0.01 eV that the coupling adds to the gap in r²SCAN on this structure."]}, "run_times": {"this_property": ["HSE06 single point with band energies (10 atoms, 150 k-points, bands at 6 k-points): 21 s on 16 vCPUs (AMD EPYC).", "r²SCAN single point, 2 runs (10 atoms): 6 s (96 k-points) and 10 s (384 k-points) on 4 vCPUs (AMD EPYC).", "r²SCAN single point with band energies (10 atoms, 240 k-points, bands at 197 k-points): 10 s on 16 vCPUs (AMD EPYC).", "r²SCAN single point with band energies, 2 runs (10 atoms, 240 k-points): 10 s (bands at 10 k-points) and 11 s (bands at 25 k-points) on 4 vCPUs (AMD EPYC).", "r²SCAN+SOC single point with band energies (10 atoms, 144 k-points, with a search for the band edges over many further k-points): 13 s on 16 vCPUs (AMD EPYC).", "Together these used 14 vCPU-minutes.", "Of these, the runs added for a hybrid functional (methods run: HSE06) used 5.6 vCPU-minutes.", "Of these, the runs added for a study of the band edges with spin–orbit coupling (methods run: r²SCAN, r²SCAN+SOC) used 8.6 vCPU-minutes.", "A calculation may also rest on runs that weren't added for it."]}}